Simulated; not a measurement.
{"formula": "Ba3Mn2RuO9", "space_group": "R3m", "property": "band gap and magnetic moments under pressure", "method": {"name": "r²SCAN+U (U = 1.7 eV on Mn), from cells of slightly less and more volume with the shape and atoms relaxed, at 0 K", "program": "dft", "known_error": "In our tests of r²SCAN on nine mostly stiff crystals without moments, the gap's dE/d ln V was on average 1.0 eV from the measured one and its dE/dP 7 meV per GPa, though a soft crystal's error per GPa can be many times that, and those tests say nothing of a magnet's slopes."}, "notes": ["The remaining notes are on the crystal's structure and ground state.", "r²SCAN+U can choose the wrong magnetic order, or give one to a crystal that really has none."], "caution": "Some of these results are doubtful; see the notes after them.", "structure": {"cell": {"a": 5.711, "c": 21.327}, "sites": [["Ba", "3a", 0, 0, 0], ["Ba", "3a", 0, 0, 0.217], ["Ba", "3a", 0, 0, 0.4371], ["Mn", "3a", 0, 0, 0.7204], ["Mn", "3a", 0, 0, 0.8366], ["Ru", "3a", 0, 0, 0.6014], ["O", "9b", 0.1466, 0.8534, 0.7776], ["O", "9b", 0.1706, 0.8294, 0.5508], ["O", "9b", 0.1831, 0.8169, 0.3302]], "relaxed_in": "r²SCAN+U (U = 1.7 eV on Mn)", "starting_structure": "a calculated one from the Materials Project"}, "values": {"gap_slope_with_pressure_meV_per_GPa": -3.8, "gap_slope_with_log_volume_eV": 0.43, "least_direct_gap_slope_with_log_volume_eV": 0.53, "log_moment_slope_with_log_volume": 0.49, "hydrostatic_bulk_modulus_GPa": 115}, "ground_state": {"method": "r²SCAN+U", "program": "dft", "energy_above_hull_meV_per_atom": 12, "band_gap_eV": 0.44, "magnetic_order": "antiferromagnetic", "kind_of_order_is_decided_in_this_method": false}, "notes_on_the_results": {"notes": ["With 2% less and more volume (steps of 0.02 in ln V), and the shape and atoms relaxed, in the same magnetic order, the pressure changes by +2.41 and −2.17 GPa, which is a bulk modulus of 115 GPa. Each 1% of volume changes a by 0.35% and c by 0.30%.", "The r²SCAN+U gap changes by −9 meV when squeezed and by +8 meV when stretched, so dE/d ln V is 0.43 eV and dE/dP is −3.8 meV per GPa.", "The least direct gap changes by −11 meV when squeezed and by +10 meV when stretched, so its dE/d ln V is 0.53 eV and its dE/dP is −4.6 meV per GPa.", "The integral of the spin density's size, which is 0.56 μB per atom, changes by −0.98% when squeezed and by +0.99% when stretched, so d ln m/d ln V is 0.49.", "Its elastic constants didn't settle whether the structure is mechanically stable, and these results are for it with its symmetry kept.", "A slope of under 1 eV in the volume is within the method's error, so even its sign is unsure.", "The remaining notes are on the crystal's structure and ground state.", "The magnetic order is in doubt, since the runs that ranked the orders may have filled the orbitals differently.", "In its magnetic order, a distortion strains the crystal by up to 0.7% and shifts atoms by up to 0.03 Å, which is averaged out in the structure that is given.", "The crystal has moments on Ru, which has no U, and in our tests on such compounds the gap in r²SCAN+U was typically a third of HSE06's.", "The ground state leaves out spin–orbit coupling, which is strong on Ru, and can change or remove the moments, and with them the order and any gap."]}, "run_times": {"this_property": ["r²SCAN+U relaxation in a fixed cell, 7 runs (30 atoms, 100 k-points, spin-polarised): from 66 s (2 steps) to 2.6 min (7 steps) on 16 vCPUs (AMD EPYC), summing to 13 min.", "r²SCAN+U single point with band energies, 3 runs (30 atoms, 100 k-points, bands at 35 k-points, spin-polarised): 52 to 60 s each on 16 vCPUs (AMD EPYC), summing to 2.9 min.", "Together these used 4.2 vCPU-hours."]}}